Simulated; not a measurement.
{"formula": "K4MgBr6", "space_group": "R-3c", "property": "spin–orbit splittings at the band edges", "method": {"name": "r²SCAN with spin–orbit coupling", "program": "dft", "known_error": "In our tests on 11 semiconductors with no atom heavier than tellurium, r²SCAN's split-off energies were typically 5% under the measured ones (in Carrier and Wei, arXiv:cond-mat/0403409), while its gaps are usually too narrow, and its spin splittings have had only one test against measurement (Sakano et al., arXiv:1205.3005)."}, "notes": ["The bands, and so the gap, were made self-consistent with spin–orbit coupling, with no atom moved.", "The crystal has an inversion, which with time reversal keeps every level twofold, so no band's spins are split.", "The remaining notes are on the crystal's structure and ground state.", "The gap of a halide in r²SCAN+rVV10 is typically 25 to 35% too narrow, by our tests."], "structure": {"cell": {"a": 12.495, "c": 15.454}, "sites": [["K", "6a", 0, 0, 0.25], ["K", "18e", 0.3777, 0, 0.25], ["Mg", "6b", 0, 0, 0], ["Br", "36f", 0.032, 0.1904, 0.3992]], "relaxed_in": "r²SCAN+rVV10", "starting_structure": "a calculated one from the Alexandria database"}, "values": {"r²SCAN_gap_without_the_coupling_eV": 4.91, "r²SCAN_gap_with_the_coupling_eV": 4.8, "valence_top_at": "Γ", "conduction_bottom_at": "Γ", "valence_spin_splitting_meV": 0, "valence_spin_splitting_coefficient_α_eV_Å": 0, "conduction_spin_splitting_meV": 0, "conduction_spin_splitting_coefficient_α_eV_Å": 0}, "ground_state": {"method": "r²SCAN+rVV10", "program": "dft", "energy_above_hull_meV_per_atom": 0, "magnetic_order": "none"}, "notes_on_the_results": {"notes": ["Without the coupling, neither edge is a threefold level that lies clear of the other bands, so no split-off energy is given."]}, "run_times": {"this_property": ["r²SCAN single point, 2 runs (22 atoms): 11 s (3×3×3 k-mesh) and 31 s (54 k-points) on 4 vCPUs (Intel Xeon).", "r²SCAN single point with band energies, 2 runs (22 atoms, 3×3×3 k-mesh): 6 s (bands at 14 k-points) and 17 s (bands at 28 k-points) on 16 vCPUs.", "r²SCAN+SOC single point with band energies (22 atoms, 3×3×3 k-mesh, with a search for the band edges over many further k-points): 33 s on 16 vCPUs (Intel Xeon).", "Together these used 18 vCPU-minutes."]}}